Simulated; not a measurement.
{"formula": "RbUReO6", "space_group": "Imm2", "property": "effective masses", "method": {"name": "r²SCAN+U without spin–orbit coupling or phonons, as the bare bands' conductivity masses, averaged over each edge's carriers at 300 K", "program": "The DFT code and BoltzTraP2 26.3.1", "known_error": "We have no test on magnets or on f bands, whose masses depend strongly on the functional and the U."}, "notes": ["A carrier's mass is the harmonic mean over directions.", "The distance to the next band is the least at one k-point, among the states within 0.1 eV of the edge.", "The masses are averaged over magnetic domains.", "The moments are held in their order, which a real crystal may have lost at 300 K. Another order, even of nearly the same energy, can halve or double a heavy mass.", "These masses can depend strongly on the U, and with the same U two codes differed by a quarter in one of our tests. Real carriers in such a crystal may hop as small polarons, which are left out.", "In reality an actinide's 5f bands are much changed by spin–orbit coupling and by correlation, which are left out, so the figures for any edge that is made of them are only a rough guide.", "The remaining notes are on the crystal's structure and ground state.", "The ground state's moments on uranium are the spins alone, without the orbital moments that spin–orbit coupling brings. The real moments on uranium, and their order, may be quite different, or they may vanish.", "The ground state's band edges weren't searched for again with spin–orbit coupling, so its gap with that may be too wide. The ground state's two gaps alone don't show whether spin–orbit coupling has inverted the bands.", "In our tests on UO₂, CeO₂ and CeF₃, the gap in r²SCAN+U was about 1 to 3 eV too narrow (against the measured gaps in Chen and Kaltsoyannis, J. Phys. Chem. C 126, 11426, 2022; Lukens et al., Chemical Science, 2023; and Itoh et al., Journal of Luminescence, 2009).", "r²SCAN+U can choose the wrong magnetic order, or give one to a crystal that really has none."], "caution": "Some of these results are doubtful; see the notes after them.", "structure": {"cell": {"a": 7.364, "b": 7.801, "c": 10.659}, "sites": [["Rb", "2a", 0, 0, 0], ["Rb", "2b", 0, 0.5, 0.1998], ["U", "4d", 0, 0.25, 0.5791], ["Re", "4c", 0.2506, 0, 0.3288], ["O", "2a", 0, 0, 0.2931], ["O", "2a", 0, 0, 0.6568], ["O", "2b", 0, 0.5, 0.4993], ["O", "2b", 0, 0.5, 0.861], ["O", "8e", 0.215, 0.173, 0.4508], ["O", "8e", 0.2173, 0.3283, 0.7037]], "relaxed_in": "r²SCAN+U (U = 1 eV on uranium)", "starting_structure": "a calculated one from the Alexandria database"}, "values": {"electron_mass_mₑ": 0.65, "electron_masses_by_direction_mₑ": {"along a": 0.27, "along c": 1.7, "along b": 3.2}, "electron_density_of_states_mass_mₑ": 2.3, "effective_density_of_conduction_states_at_300_K_per_cm3": 9e+19, "distance_to_the_next_conduction_band_of_its_spin_eV": 0.02, "hole_mass_mₑ": 0.94, "hole_masses_by_direction_mₑ": {"along a": 0.57, "along c": 1.1, "along b": 2.0}, "hole_density_of_states_mass_mₑ": 3.2, "effective_density_of_valence_states_at_300_K_per_cm3": 1.5e+20, "distance_to_the_next_valence_band_of_its_spin_eV": 0.01}, "ground_state": {"method": "r²SCAN+U", "program": "dft", "energy_above_hull_meV_per_atom": 117, "magnetic_order": "antiferromagnetic"}, "notes_on_the_results": {"notes": ["Spin–orbit coupling, which is left out, takes much of r²SCAN+U's gap, so the real masses may be far from these, and even several times lighter.", "The gap of these bands, 0.13 eV, is well under HSE06's, 0.81, but HSE06 can overstate the gaps of such compounds, so either may be the nearer.", "The real crystal may be a metal, without these band edges.", "The magnetic cell is twice as large as the crystal's primitive cell. That folds the bands, so the next band can be the same one, brought from another wavevector.", "The remaining notes are on the crystal's structure and ground state.", "The crystal's relaxation began in space group Imma with 18 atoms in the primitive cell, and didn't keep that symmetry."]}, "run_times": {"this_property": ["r²SCAN+U single point with band energies, 6 runs (36 atoms, 192 k-points, spin-polarised): from 5.2 min (bands at 33 k-points) to 24 min (bands at 271 k-points) on 16 vCPUs (Intel Xeon), summing to 93 min.", "BoltzTraP2, band interpolation and Boltzmann transport (36 atoms, 12 bands, 762 irreducible k-points): 22 s on 4 vCPUs (AMD EPYC).", "Together these used 25 vCPU-hours."]}}